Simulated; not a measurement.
{"formula": "Cu2CdGeSe4", "space_group": "Pmn2_1", "property": "lattice thermal conductivity", "of": {"temperature_K": 600}, "method": {"name": "the phonons' Boltzmann equation with three-phonon, four-phonon and isotope scattering, and wave-like tunnelling between branches, on forces from r²SCAN", "program": "The DFT code, phono3py 4.13 and FourPhonon 1.3, with our own scripts for the force constants", "known_error": "In our tests near 300 K, some in PBEsol, crystals that were too anharmonic for this method or had imaginary modes came out at 0.3 to 4 times the measured value."}, "notes": ["The crystal is taken as perfectly ordered, and any mixing of its elements on one kind of site, as in a solid solution, would usually lower the conductivity, and greatly if their masses differ widely.", "An element's sites are numbered in the order in which the structure lists them.", "Wavevectors q are in the reciprocal axes of the conventional cell.", "The remaining notes are on the crystal's structure and ground state.", "r²SCAN puts Cu's and Ag's filled d levels too high, so such a compound's gap is typically 0.6 to 1.1 eV too narrow, and can close."], "caution": "Some of these results are doubtful; see the notes after them.", "structure": {"cell": {"a": 8.102, "b": 6.891, "c": 6.62}, "sites": [["Cu", "4b", 0.2486, 0.1723, 0], ["Cd", "2a", 0, 0.3446, 0.4961], ["Ge", "2a", 0, 0.6745, 0.995], ["Se", "2a", 0, 0.3389, 0.8984], ["Se", "2a", 0, 0.7048, 0.3575], ["Se", "4b", 0.2336, 0.8463, 0.8627]], "relaxed_in": "r²SCAN", "starting_structure": "a calculated one from the Open Quantum Materials Database"}, "values": {"conductivity_W_per_m_K": null}, "ground_state": {"method": "r²SCAN", "program": "dft", "energy_above_hull_meV_per_atom": 6, "magnetic_order": "none"}, "notes_on_the_results": {"notes": ["The conductivity isn't settled, since in displacements as large as thermal motion's at 600 K the cubic forces are 32.5% of the harmonic ones, and we trust force constants of the lattice at rest only up to 30%. The fitted force constants give no imaginary phonon.", "Its phonons' widths are on average 8.4% of their frequencies, where we trust this perturbation theory only up to 8%. The solution itself came to 1.61 W/(m K), as a mean over directions. That and the figures below may be far off, and count as no values. In our tests, crystals that were too anharmonic mostly came out at 0.4 to 0.9 times their measured conductivities, but CuI at 4 times. The force constants were fitted to the forces in 86 randomly displaced supercells, without the long-range forces of Born charges, for which the crystal's gap in r²SCAN is too narrow.", "By direction, the solution came to 1.74 W/(m K) along a, 1.38 along b and 1.71 along c.", "The heat capacity is 1.77 MJ/(m³ K). In displacements as large as classical thermal motion's, the cubic forces are 33% of the harmonic ones. The strongest bonds set that figure, which says little of a loosely held atom. Over all the modes, most of which carry little heat, the phonons' widths are on average 8.4% of their frequencies. Four-phonon collisions make 26% of the scattering of those that carry the heat.", "Half of the heat is carried by phonons below 27 cm⁻¹, and nine tenths below 66, in a spectrum that reaches 276 and whose widest gap runs from 204 to 252. Half is carried by free paths of over 63 nm, in modes that hold 0.31% of the heat capacity. Half is carried by phonons that are faster than 1.9 km/s, and half by those that live longer than 27 ps. These medians follow whichever modes still carry the heat, so more scattering can raise them.", "By frequency, 25% of the heat is carried below 20 cm⁻¹, and from there, in steps of 10 cm⁻¹, the shares are 35, 20, 6, 2, 1, 3, 1 and 2%, with 4% above 100. By branch, counted from the lowest at each wavevector, the first 6 carry 30, 31, 25, 1, 0 and 0%, and the other 42 together 13%.", "These are the 8 modes with the largest shares of the heat on this mesh of 441 wavevectors, each with its number of equivalent wavevectors, its frequency, speed and lifetime, and their joint share: branch 3 at q = (1/7, 0, 0), ×2, 24 cm⁻¹, 4.0 km/s, 51 ps, 5.0%; branch 3 at q = (0, 0, 1/9), ×2, 25 cm⁻¹, 4.4 km/s, 43 ps, 4.8%; branch 3 at q = (0, 1/7, 0), ×2, 28 cm⁻¹, 3.9 km/s, 32 ps, 3.6%; branch 3 at q = (1/7, 0, 1/9), ×4, 33 cm⁻¹, 3.9 km/s, 21 ps, 3.4%; branch 2 at q = (1/7, 1/7, 1/9), ×8, 24 cm⁻¹, 2.1 km/s, 35 ps, 3.2%; branch 1 at q = (1/7, 0, 0), ×2, 12 cm⁻¹, 2.0 km/s, 130 ps, 3.1%; branch 2 at q = (1/7, 0, 1/9), ×4, 19 cm⁻¹, 2.2 km/s, 55 ps, 2.9%; branch 2 at q = (0, 1/7, 1/9), ×4, 21 cm⁻¹, 2.2 km/s, 49 ps, 2.9%. The modes nearest Γ also stand for the longer waves that the mesh misses, so their shares, and those of the lowest frequencies, depend on the mesh. The four-phonon rates are sampled at random, so the lifetime and share of a mode that is scattered mostly that way can be far off.", "It would be 35% higher without four-phonon scattering, the same with one isotope of each element, and the same by relaxation times, which treat every collision as resisting the flow. Tunnelling between modes gives 10% of it, or 0.16 W/(m K), which is left out of the shares of the heat above. Our own correction for the longest sound waves, which phono3py's mesh samples poorly, gives 18% of the conductivity. In grains of 100 nm, whose walls scatter every phonon, it is 1.00 W/(m K), or 62% as much. That includes 0.16 W/(m K) of tunnelling, which was calculated again with the walls' scattering added to the modes' widths. Of the heat in those grains, tunnelling aside, half is carried below 33 cm⁻¹ and nine tenths below 88, and the lowest three branches carry 76%. With tunnelling, the conductivity within such a grain is 1.10 W/(m K) along a, 0.86 along b and 1.05 along c. Tunnelling isn't calculated again for the mean values without four-phonon scattering and with one isotope of each element, but is held at 0.16 W/(m K).", "By the fitted force constants, the lowest optical mode at Γ is 40 cm⁻¹, moving the atoms mostly along a, with 51% of its kinetic energy on Cd, 36% on Se (36% on Se3) and 11% on Ge; and the lowest mode of the waves that double the cell, at q = (0, 1/2, 0), is 34 cm⁻¹, moving the atoms mostly along a, with 44% of its kinetic energy on Se (18% on Se3 and 14% on Se1), 28% on Cu and 23% on Cd. Under 40 cm⁻¹ the fit can be off by tens of cm⁻¹, and can hide a weak instability. A mode can be low because its atoms are heavy, so these shares needn't show which atom is held most loosely.", "At 600 K its phonons are strongly damped. Heat then also shifts their frequencies, which is left out, and can change the value by a third or more.", "A separate calculation of its harmonic spectrum, by frozen waves, found no imaginary mode at its own wavevectors."]}, "run_times": {"this_property": ["Drawing of randomly displaced supercells: 2 s on 4 vCPUs (AMD EPYC).", "r²SCAN single point, 90 runs: from 35 s (48 atoms, 18 k-points) to 3.4 min (80 atoms, 36 k-points) on 16 vCPUs, summing to 2.6 h.", "phono3py and FourPhonon, phonon Boltzmann transport with three-phonon scattering and randomly sampled four-phonon processes, after a fit of force constants to given forces (16 atoms, 441 three-phonon q-points): 3.0 min on 16 vCPUs (Intel Xeon).", "Together these used 42 vCPU-hours."]}}